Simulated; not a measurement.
{"formula": "ZnMn11O16", "space_group": "C222", "property": "relaxed structure and formation energy", "method": {"name": "r²SCAN+U (U = 1.7 eV on Mn)", "program": "dft", "known_error": "On oxides and halides with a U in our tests, it missed measured formation enthalpies by 0.03 eV per atom and volumes by 1% on average. Its competing phases and elements may have used any of our builds. Put on one zero, their energies agreed within 0.13 meV per atom in nine of ten, but about one magnetic run in fifty ended in another state."}, "notes": ["A learned potential took the relaxation's first steps, and DFT finished it. No distortion of lower symmetry was looked for, except any that an order of spins or orbitals brings, so the crystal may be unstable against one.", "The hull is built from a list of measured and predicted phases of these elements, in the same method. Most of those were relaxed by a learned potential and then loosely by DFT, which in a few left the potential's cell as it was.", "The energies of the metals with a U, and of O₂, F₂ and Cl₂, each have a shift that is fitted to measured formation enthalpies.", "A label such as Mn1 counts that element's sites, in the structure's order.", "The formation energy is relative to hcp Zn, Mn's fitted energy and O₂'s fitted energy.", "Our list of phases has no other structure of this formula, so none was compared.", "The relaxed crystal is itself among the listed phases, one from the Materials Project.", "In our tests on oxides, the gap in r²SCAN with a U missed measured ones by 0.5 eV on average, and was about as often too wide as too narrow.", "r²SCAN+U can choose the wrong magnetic order, or give one to a crystal that really has none."], "caution": "Some of these results are doubtful; see the notes after them.", "values": {"formation_energy_eV_per_atom": -2.038, "energy_above_hull_meV_per_atom": 0, "band_gap_eV": 1.4, "density_g_per_cm3": 4.9, "volume_Å3_per_atom": 11.19, "magnetic_order": "ferrimagnetic", "kind_of_order_is_decided_in_this_method": false, "net_moment_μB_per_formula_unit": 5.0, "dimensions_of_bonding": 3, "is_polar": false, "nearest_neighbours_Å": {"Mn–O": 1.92, "Zn–O": 1.98}, "neighbours": {"Zn": "4 O at 1.98 Å [ZnO₄ tetrahedron, angles 104 to 113°]", "Mn1 and Mn2": "4 O at 2.03 to 2.05 Å [MnO₄ tetrahedron, angles 104 to 113°]", "Mn3 and Mn4": "6 O (4 at 1.92 to 1.95 and 2 at 2.28 to 2.33 Å) [MnO₆ octahedron, uneven bonds, angles 83 to 97°]", "O1 and O4": "4 Mn (3 at 1.93 to 2.05 and 1 at 2.28 to 2.30 Å)", "O2": "4 Mn at 1.92 to 2.28 Å", "O3": "3 Mn (1 at 1.93, 1 at 1.95 and 1 at 2.33 Å) and 1 Zn at 1.98 Å"}, "shortest_distances_of_other_pairs_Å": {"Mn–Mn": 2.88, "Zn–Mn": 3.4}, "lowest_mixture_of_other_formulas": [{"formula": "Mn3O4", "space_group": "I4_1/amd", "share_of_atoms": 0.75, "formation_energy_eV_per_atom": -2.061}, {"formula": "ZnMn2O4", "space_group": "I4_1/amd", "share_of_atoms": 0.25, "formation_energy_eV_per_atom": -1.969, "structure_is_from": "the Materials Project"}], "energy_above_that_mixture_meV_per_atom": 0}, "structure": {"cell": {"a": 8.116, "b": 9.427, "c": 8.193}, "sites": [["Zn", "2a", 0, 0, 0], ["Mn", "2c", 0.5, 0, 0.5], ["Mn", "4k", 0.25, 0.25, 0.7502], ["Mn", "8l", 0.1239, 0.1241, 0.3731], ["Mn", "8l", 0.1264, 0.3757, 0.1234], ["O", "8l", 0.1107, 0.3832, 0.8884], ["O", "8l", 0.1123, 0.117, 0.6097], ["O", "8l", 0.1355, 0.1291, 0.1356], ["O", "8l", 0.1393, 0.3669, 0.359]], "relaxed_in": "r²SCAN+U (U = 1.7 eV on Mn)", "before_relaxation": {"source": "a calculated one from the Materials Project", "space_group": "C222", "cell": {"a": 8.167, "b": 9.374, "c": 8.169}, "sites": [["Zn", "2a", 0, 0, 0], ["Mn", "2c", 0.5, 0, 0.5], ["Mn", "4k", 0.25, 0.25, 0.7506], ["Mn", "8l", 0.1239, 0.1244, 0.3731], ["Mn", "8l", 0.1265, 0.3752, 0.1236], ["O", "8l", 0.1108, 0.382, 0.8877], ["O", "8l", 0.1121, 0.1182, 0.6108], ["O", "8l", 0.1361, 0.1297, 0.1356], ["O", "8l", 0.1392, 0.3683, 0.3603]]}}, "notes_on_the_results": {"notes": ["Through its 4 O, Zn shares corners with 12 Mn. Through their 4 O, Mn1 and Mn2 each share corners with 12 Mn (Mn–O–Mn 119 to 124°). Through its 6 O, Mn3 shares edges with 6 Mn, and corners with 1 Zn and 5 Mn (Mn–O–Mn 119 to 124°). Through its 6 O, Mn4 shares edges with 6 Mn, and corners with 2 Zn and 4 Mn (Mn–O–Mn 120 to 124°).", "The magnetic order is undecided, since the lowest states are too close to rank with confidence.", "The gap depends on the order: in r²SCAN+U and on the same k-points, another state, with opposed spins and no net moment, has a gap that is 0.22 eV wider.", "In its magnetic order, a distortion shifts atoms by up to 0.02 Å, which is averaged out in the structure that is given.", "Occupations of the d shells' natural orbitals, out of 1 for each spin, with U = 1.7 eV on Mn: Mn1, majority 0.99 × 3, 0.98 × 2 and minority 0.08, 0.07 × 2, 0.04, 0.03; Mn2, majority 0.99 × 3, 0.98, 0.97 and minority 0.08 × 2, 0.07, 0.04, 0.03; Mn3, majority 1.00 × 2, 0.99, 0.98, 0.47 and minority 0.25, 0.14, 0.09, 0.07, 0.06; Mn4, majority 1.00 × 2, 0.99, 0.98, 0.47 and minority 0.25, 0.14, 0.09, 0.07 × 2.", "The electrons with a U may settle in several states, and this is the lowest that a search found in this cell.", "Whether the band gap is direct is left open, since the calculated cell is nearly 2 copies of a smaller one, whose bands it folds together."]}, "run_times": {"relaxation_and_ground_state": ["The learned potential PET-OMat, first guess at the structure, which DFT may not use (28 atoms): 12 s on 4 vCPUs (AMD EPYC).", "r²SCAN+U single point, 4 runs (28 atoms, spin-polarised): from 23 s to 33 s (both of those: 18 k-points, light settings) on 4 vCPUs, summing to 1.9 min.", "r²SCAN+U single point, 94 runs (spin-polarised): from 20 s (28 atoms, 60 k-points, light settings) to 2.2 min (56 atoms, 64 k-points) on 16 vCPUs (AMD EPYC), summing to 53 min.", "r²SCAN+U search for the lowest filling of the orbitals, 2 runs (28 atoms, 8 k-points, spin-polarised, light settings): 46 s to 2.0 min each on 4 vCPUs (Intel Xeon).", "r²SCAN+U relaxation, 3 runs (spin-polarised): from 24 s (28 atoms, 32 k-points, 6 steps) to 77 s (56 atoms, 16 k-points, 7 steps) on 16 vCPUs (AMD EPYC), summing to 2.2 min.", "r²SCAN+U single point with band energies (28 atoms, 128 k-points, bands at 81 k-points, spin-polarised): 63 s on 16 vCPUs (AMD EPYC).", "r²SCAN+U single point with band energies (28 atoms, 128 k-points, bands at 25 k-points, spin-polarised): 5.3 min on 4 vCPUs (Intel Xeon Platinum 8375C).", "Together these used 16 vCPU-hours."]}}